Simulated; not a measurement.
{"material": "amorphous SiO₂/largely crystalline HfO₂ with an oxide layer of Ac, at 3.6×10¹⁴ cations/cm²", "family": "thinner and thicker dipole layers between amorphous silica and largely crystalline hafnia", "design": {"dopant": "Ac", "codopant": null, "share": 50, "cations": 4}, "added_cations_1e14_per_cm2": {"Ac": 3.63}, "method": "Learned potentials made this structure. NEP89 quenched the two films, and PET-MAD relaxed them, and then, with every mass set to 25 u, melted the middle of the stack at 5000 K, held it at 3200 K for 4.5 ps, cooled it to 1400 K in 9 ps and then to 100 K, and relaxed it. r²SCAN at 500 eV (PAW, Γ point, dipole correction) then relaxed it for up to 12 steps, towards 0.12 eV/Å. Atoms tagged 0 stayed where the potentials put them, and those tagged 2 moved as one body. The undoped stacks' and crystalline oxides' values were calculated beforehand in the DFT code, with the same PAW files. A threshold shift is the vacuum step of a blank, which is the same stack with a layer of HfO₂, less this stack's. The blank's layer has as many cations as this one. What HSE06 adds to the blank is taken from a blank with eight. No cell was tested for whether bonds still join the silica to the hafnia.", "check_against_measurements": "At this dose the method failed its check. With La, Al and Y, mean shifts from the blank were 0.165 V off, where predicting no shift gives 0.166, though the three came out in the measured order. From the stack with no layer, which wasn't the check's zero, they were 0.05 V off. The measured values were interpolated or scaled from other doses, and the other elements and quantities are unchecked at this one. No measured shift was compared for Ac.", "limits": "There is no silicon channel, gate metal or fixed charge, and the layer was put at the interface by hand. The potentials have no explicit long-range electrostatics. PET-MAD's energies favour large dipoles more than r²SCAN's do, so it probably exaggerates differences between layers. The slab's free faces can set its gap. The melt's height is fixed by an assumed volume for each oxide, which the added thickness mostly repeats.", "note": "This is one small glass. Its step scatters from glass to glass by 0.6 to 1.2 V, depending on the layer, so only the mean of many is a prediction. A state's shares are as the DFT code divides it among the atoms, and another division would give other shares.", "zero_of_the_shifts": "The blank only adds HfO₂ to HfO₂, which should shift nothing, yet its vacuum step lies 0.21 ± 0.05 V from that of the stack with no layer, for an unknown cause. So the zero of these shifts is unsure by about that much, and those from the blank were mostly more negative than the measured ones.", "threshold_shift_of_all_cells_V": {"mean": -0.321, "standard_error": 0.074, "cells": 128, "mean_from_the_stack_with_no_layer": -0.108}, "r2SCAN": {"vacuum_step_hafnia_less_silica_eV": -2.246, "slab_gap_eV": 3.602, "highest_filled_state_shares": {"O": 0.91, "Si": 0.04, "Hf": 0.01, "Ac": 0.05}, "lowest_empty_state_shares": {"O": 0.38, "Si": 0.0, "Hf": 0.62, "Ac": 0.0}, "threshold_shift_V": -0.125, "largest_force_left_eV_per_angstrom": 0.077, "dopants": {"Ac": {"effective_coordination_number": 5.65, "oxygen_bond_angstrom": 2.546, "share_of_its_oxygens_on_Si": 0.55, "share_of_its_oxygens_on_Hf": 0.6}}, "Si_O_Si_bridges": 38, "oxygens_on_one_Si": 21, "O_O_bonds": 0}, "structure_from_the_learned_potentials": {"cell_angstrom": [10.5, 10.5, 29.0], "elements": "O O Si O Si Si Si O O O O Si O O O O O O O Si O Si O Si O Si Si O O Si O Si O O O O O Si O O Si O Si Si O O Si O O O O Si Si O O O Si O Si O O O O O O O O Si O Si Si O O O O O Hf O O Hf Hf Hf O O Hf O O O O O Hf O O Hf Hf Hf Hf O O O O O Hf O Hf O O O Hf O O O O O O O Hf Hf Hf Hf Hf O Hf Hf O O O O O O Hf O O Hf O O O Hf O O Hf O O O O Ac Ac O O O O Ac Ac O", "tags": "1010111001001001011010101001001001000011101110100000010011100111011000101121211111112112222112121211112112212112222211111121211111112111122111111111111111", "positions_angstrom": [[3.697, 1.376, 10.215], [4.858, 1.587, 7.817], [5.125, 7.058, 9.653], [4.294, 5.002, 6.895], [9.772, 2.49, 12.208], [2.488, 3.716, 16.702], [2.654, 8.567, 12.968], [9.667, 4.363, 6.299], [8.791, 8.791, 8.443], [7.782, 5.532, 13.536], [9.619, 6.216, 7.963], [8.195, 3.984, 6.92], [4.491, 5.999, 10.741], [8.882, 0.385, 5.348], [7.023, 5.058, 6.564], [9.961, 6.383, 12.477], [2.601, 3.229, 6.083], [5.333, 2.07, 12.895], [8.918, 3.226, 11.027], [2.325, 1.642, 6.184], [4.071, 3.384, 16.488], [7.65, 1.052, 6.194], [7.613, 5.887, 11.04], [9.894, 7.629, 8.699], [5.935, 9.577, 13.51], [5.708, 5.776, 7.152], [1.197, 8.036, 6.423], [1.748, 6.052, 11.149], [0.794, 8.129, 8.021], [0.125, 5.529, 6.869], [7.928, 8.067, 12.523], [8.999, 10.402, 8.448], [2.305, 1.253, 7.787], [3.451, 7.146, 12.766], [0.942, 1.291, 5.441], [7.701, 0.554, 7.746], [5.988, 5.991, 8.739], [3.509, 1.893, 8.694], [1.584, 3.485, 15.359], [8.432, 9.797, 14.465], [8.228, 2.518, 9.707], [0.524, 9.231, 5.571], [6.59, 8.025, 16.559], [7.326, 8.797, 13.827], [0.708, 2.061, 11.736], [8.339, 3.732, 8.517], [3.236, 5.86, 11.789], [3.242, 3.494, 8.703], [4.696, 9.592, 7.26], [5.389, 7.23, 6.49], [7.774, 2.646, 6.141], [4.857, 0.524, 6.559], [4.173, 8.086, 7.168], [1.211, 8.39, 12.246], [3.883, 7.493, 8.661], [3.593, 0.827, 5.575], [8.334, 6.48, 12.312], [5.756, 8.38, 10.252], [0.55, 7.087, 11.531], [1.544, 5.079, 7.529], [6.196, 0.616, 5.66], [9.847, 3.52, 13.49], [8.897, 1.221, 12.79], [10.183, 7.555, 10.261], [0.556, 6.672, 5.802], [9.006, 1.001, 9.689], [3.51, 4.396, 12.371], [10.387, 0.167, 5.928], [2.803, 8.039, 6.307], [2.924, 4.26, 7.298], [8.627, 0.889, 14.372], [10.269, 0.291, 7.538], [5.063, 2.812, 20.443], [5.563, 6.671, 16.37], [6.121, 4.549, 21.828], [9.814, 5.955, 18.454], [1.846, 6.296, 22.805], [2.639, 6.319, 20.953], [6.399, 4.536, 17.487], [1.643, 6.191, 18.931], [8.36, 4.528, 18.437], [5.209, 6.27, 18.349], [0.991, 4.673, 19.973], [8.527, 8.107, 20.702], [9.531, 1.047, 22.583], [8.504, 1.108, 20.864], [0.318, 0.957, 19.617], [6.12, 1.049, 21.836], [8.317, 2.797, 22.93], [3.176, 8.047, 22.767], [7.009, 6.302, 21.21], [2.085, 5.204, 17.242], [1.957, 2.575, 17.777], [1.846, 9.793, 22.809], [4.012, 8.055, 20.915], [7.01, 2.798, 21.211], [0.999, 2.829, 19.476], [8.315, 6.291, 22.925], [5.077, 6.326, 20.499], [3.444, 7.426, 18.868], [9.857, 1.384, 15.351], [9.602, 9.817, 18.017], [9.533, 4.547, 22.57], [3.472, 9.897, 12.493], [5.494, 2.333, 14.961], [3.172, 1.045, 22.756], [0.095, 2.789, 21.867], [9.691, 2.902, 18.281], [7.01, 9.799, 21.213], [8.494, 4.462, 20.763], [4.061, 4.609, 18.937], [8.315, 9.793, 22.936], [0.094, 6.295, 21.869], [0.094, 9.793, 21.878], [6.119, 8.049, 21.837], [0.806, 4.542, 23.643], [4.144, 4.563, 21.017], [4.137, 0.991, 20.97], [9.153, 7.868, 18.684], [10.108, 3.333, 15.374], [7.036, 5.472, 15.385], [0.71, 7.971, 18.903], [9.532, 8.047, 22.579], [4.285, 9.773, 14.964], [3.174, 4.549, 22.755], [6.098, 9.531, 16.138], [4.064, 1.141, 18.893], [2.656, 9.801, 20.879], [5.924, 8.226, 18.168], [5.838, 1.5, 16.995], [5.215, 2.934, 18.256], [5.063, 9.734, 20.276], [0.806, 1.047, 23.652], [8.904, 0.999, 18.852], [3.71, 9.765, 16.928], [2.623, 8.761, 14.582], [7.222, 10.333, 19.16], [1.845, 2.794, 22.803], [0.805, 8.041, 23.65], [7.387, 1.786, 14.85], [5.391, 10.24, 18.042], [7.228, 2.722, 19.138], [7.215, 6.176, 19.205], [2.602, 2.676, 20.891], [7.042, 7.6, 14.889], [6.183, 4.15, 11.798], [1.709, 10.003, 18.254], [6.705, 2.269, 10.177], [3.83, 1.137, 14.801], [5.8, 4.242, 14.537], [8.088, 7.573, 17.025], [5.636, 0.047, 11.108], [2.811, 2.04, 12.57], [8.68, 4.522, 16.243]]}, "structure_after_r2SCAN": {"cell_angstrom": [10.5, 10.5, 29.0], "elements": "O O Si O Si Si Si O O O O Si O O O O O O O Si O Si O Si O Si Si O O Si O Si O O O O O Si O O Si O Si Si O O Si O O O O Si Si O O O Si O Si O O O O O O O O Si O Si Si O O O O O Hf O O Hf Hf Hf O O Hf O O O O O Hf O O Hf Hf Hf Hf O O O O O Hf O Hf O O O Hf O O O O O O O Hf Hf Hf Hf Hf O Hf Hf O O O O O O Hf O O Hf O O O Hf O O Hf O O O O Ac Ac O O O O Ac Ac O", "tags": "1010111001001001011010101001001001000011101110100000010011100111011000101121211111112112222112121211112112212112222211111121211111112111122111111111111111", "positions_angstrom": [[3.684, 1.348, 10.203], [4.858, 1.587, 7.817], [5.126, 7.058, 9.652], [4.294, 5.002, 6.895], [9.717, 2.463, 12.217], [2.434, 3.778, 16.717], [2.642, 8.496, 13.03], [9.667, 4.363, 6.299], [8.791, 8.791, 8.443], [7.8, 5.578, 13.575], [9.619, 6.216, 7.963], [8.195, 3.984, 6.92], [4.479, 6.016, 10.746], [8.882, 0.385, 5.348], [7.023, 5.058, 6.564], [9.984, 6.38, 12.487], [2.601, 3.229, 6.083], [5.355, 2.083, 12.908], [8.872, 3.211, 11.041], [2.325, 1.642, 6.184], [4.012, 3.423, 16.503], [7.65, 1.052, 6.194], [7.636, 5.932, 11.059], [9.894, 7.629, 8.699], [5.975, 9.624, 13.522], [5.708, 5.776, 7.152], [1.197, 8.036, 6.423], [1.748, 6.049, 11.111], [0.794, 8.129, 8.021], [0.125, 5.529, 6.869], [7.985, 8.099, 12.566], [8.999, 10.402, 8.448], [2.305, 1.253, 7.787], [3.415, 7.069, 12.818], [0.942, 1.291, 5.441], [7.701, 0.554, 7.746], [5.988, 5.991, 8.739], [3.509, 1.893, 8.694], [1.52, 3.538, 15.388], [8.441, 9.802, 14.544], [8.208, 2.519, 9.698], [0.524, 9.231, 5.571], [6.548, 8.044, 16.554], [7.347, 8.824, 13.85], [0.645, 2.006, 11.761], [8.339, 3.732, 8.517], [3.219, 5.827, 11.78], [3.242, 3.494, 8.703], [4.696, 9.592, 7.26], [5.389, 7.23, 6.49], [7.774, 2.646, 6.141], [4.857, 0.524, 6.559], [4.173, 8.086, 7.168], [1.224, 8.376, 12.254], [3.883, 7.493, 8.661], [3.593, 0.827, 5.575], [8.358, 6.503, 12.335], [5.77, 8.368, 10.253], [0.558, 7.081, 11.522], [1.544, 5.079, 7.529], [6.196, 0.616, 5.66], [9.786, 3.514, 13.49], [8.828, 1.208, 12.819], [10.189, 7.568, 10.262], [0.556, 6.672, 5.802], [8.987, 0.998, 9.693], [3.496, 4.357, 12.338], [10.387, 0.167, 5.928], [2.803, 8.039, 6.307], [2.924, 4.26, 7.298], [8.606, 0.897, 14.412], [10.269, 0.291, 7.538], [5.001, 2.843, 20.468], [5.494, 6.709, 16.374], [6.066, 4.576, 21.833], [9.768, 5.959, 18.473], [1.792, 6.322, 22.809], [2.579, 6.353, 20.964], [6.328, 4.585, 17.525], [1.569, 6.215, 18.959], [8.304, 4.546, 18.428], [5.15, 6.311, 18.344], [0.956, 4.69, 20.005], [8.475, 8.127, 20.719], [9.477, 1.073, 22.587], [8.47, 1.135, 20.871], [0.273, 0.959, 19.612], [6.065, 1.075, 21.84], [8.263, 2.823, 22.934], [3.121, 8.073, 22.771], [6.954, 6.328, 21.214], [2.053, 5.271, 17.257], [1.92, 2.658, 17.82], [1.792, 9.819, 22.813], [3.951, 8.087, 20.916], [6.955, 2.824, 21.215], [0.935, 2.848, 19.496], [8.261, 6.317, 22.93], [5.026, 6.357, 20.506], [3.379, 7.479, 18.889], [9.845, 1.419, 15.363], [9.512, 9.805, 18.02], [9.478, 4.574, 22.574], [3.506, 9.822, 12.612], [5.475, 2.347, 14.925], [3.117, 1.071, 22.76], [0.04, 2.815, 21.871], [9.628, 2.928, 18.333], [6.955, 9.825, 21.218], [8.446, 4.489, 20.779], [4.001, 4.652, 18.958], [8.26, 9.819, 22.94], [0.039, 6.321, 21.874], [0.039, 9.819, 21.882], [6.064, 8.075, 21.841], [0.752, 4.568, 23.647], [4.088, 4.595, 21.019], [4.082, 1.016, 20.972], [9.073, 7.866, 18.694], [10.055, 3.373, 15.364], [7.003, 5.513, 15.384], [0.615, 7.979, 18.982], [9.477, 8.073, 22.583], [4.266, 9.764, 14.916], [3.119, 4.575, 22.759], [6.078, 9.561, 16.148], [4.027, 1.168, 18.901], [2.6, 9.823, 20.898], [5.907, 8.25, 18.178], [5.802, 1.534, 17.016], [5.146, 2.961, 18.25], [5.008, 9.759, 20.287], [0.751, 1.074, 23.656], [8.871, 1.0, 18.859], [3.697, 9.787, 16.92], [2.603, 8.689, 14.645], [7.174, 10.36, 19.2], [1.79, 2.82, 22.807], [0.75, 8.068, 23.654], [7.371, 1.794, 14.903], [5.338, 10.272, 18.024], [7.163, 2.757, 19.156], [7.184, 6.219, 19.222], [2.545, 2.686, 20.907], [6.974, 7.629, 14.888], [6.174, 4.19, 11.779], [1.663, 9.964, 18.216], [6.681, 2.288, 10.147], [3.821, 1.132, 14.805], [5.788, 4.266, 14.56], [8.037, 7.53, 17.01], [5.695, 0.058, 11.122], [2.794, 1.979, 12.517], [8.621, 4.53, 16.267]]}, "run_times": ["melt and quench of 2 cells with the learned potential PET-MAD, 64 runs (154 atoms): 1,925 to 4,629 s each on 4 vCPUs (AMD EPYC, Intel Xeon).", "r²SCAN relaxation, 128 runs (154 atoms): 229 to 1,231 s each on 16 vCPUs (AMD EPYC, Intel Xeon).", "HSE06 single point, 4 runs (154 atoms): 626 to 1,275 s each on 16 vCPUs (AMD EPYC)."]}